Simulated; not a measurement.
{"formula": "BaCaLa2Te4", "space_group": "P2/m", "property": "electric field gradients and quadrupole couplings", "method": {"name": "r²SCAN+rVV10", "program": "our DFT code", "known_error": "In our tests on 74 crystals, 83 quadrupole couplings of various elements lay typically 10% from the measured ones, and within 25% four times in five, though small ones can be far off."}, "notes": ["The gradients are for atoms at rest. Vzz is the tensor's principal value of largest size. A coupling is the size of eQVzz/h, for the isotope's tabulated quadrupole moment Q (Stone, IAEA, INDC(NDS)-0833, 2021). A site's number counts its element's sites in the structure's order.", "Spin–orbit coupling is left out, which can move the gradients at and beside Te. In our tests it moved some heavy elements' by next to nothing, and Bi's in Bi₂Se₃ by over half."], "caution": "Some of these results are doubtful; see the notes after them.", "structure": {"cell": {"a": 8.001, "b": 4.605, "c": 8.121, "beta": 109.06}, "sites": [["Ba", "1a", 0, 0, 0], ["Ca", "1e", 0.5, 0.5, 0], ["La", "1f", 0, 0.5, 0.5], ["La", "1g", 0.5, 0, 0.5], ["Te", "2m", 0.2611, 0, 0.7499], ["Te", "2n", 0.2645, 0.5, 0.2589]], "relaxed_in": "r²SCAN+rVV10", "starting_structure": "a calculated one from the Alexandria database"}, "values": {"sites": {"Ba": {"Vzz_1e21_V_per_m2": 1.07, "asymmetry": 0.68, "isotope": "137Ba", "quadrupole_coupling_size_MHz": 6.09, "highest_NQR_line_MHz": 3.27}, "Ca": {"Vzz_1e21_V_per_m2": 0.11, "asymmetry": 0.87, "isotope": "43Ca", "quadrupole_coupling_size_MHz": 0.108, "highest_NQR_line_MHz": 0.021}, "La1": {"Vzz_1e21_V_per_m2": -0.54, "asymmetry": 0.28, "Vzz_axis": "at 46° to its shortest bond (to Te)", "isotope": "139La", "quadrupole_coupling_size_MHz": 2.67, "highest_NQR_line_MHz": 0.567}, "La2": {"Vzz_1e21_V_per_m2": 0.97, "asymmetry": 0.39, "Vzz_axis": "at 41° to its shortest bond (to Te)", "isotope": "139La", "quadrupole_coupling_size_MHz": 4.81, "highest_NQR_line_MHz": 1.01}, "Te1": {"Vzz_1e21_V_per_m2": -7.15, "asymmetry": 0.05}, "Te2": {"Vzz_1e21_V_per_m2": 7.13, "asymmetry": 0.01}}}, "ground_state": {"method": "r²SCAN+rVV10", "program": "our DFT code", "energy_above_hull_meV_per_atom": 60, "magnetic_order": "none"}, "repeats": [{"of": "a calculation of field gradients", "report": ["Electric field gradients at La, by VASP in r²SCAN+rVV10, for the crystal at rest. Vzz is the tensor's principal value of largest size, in 10²¹ V/m², and η its asymmetry. C_Q is the size of eQVzz/h, for ¹³⁹La, which has spin 7/2 and Q = +206 mb. Every atom is held where it was in our DFT code's calculation of the field gradients.", "La1: Vzz = −0.58 at 47° to its shortest bond (to Te) and η = 0.22, so ¹³⁹La has C_Q = 2.89 MHz and its highest NQR line at 0.616 MHz.", "La2: Vzz = +0.95 at 42° to its shortest bond (to Te) and η = 0.28, so ¹³⁹La has C_Q = 4.74 MHz and its highest NQR line at 1.01 MHz.", "Of these sites La2 counts, since its gradient is the largest.", "Vzz at other sites: Ba +1.07, Ca +0.10 (with η = 0.83, so of unsure sign), Te1 −7.19, Te2 +7.17.", "Spin–orbit coupling is left out, which can move the gradients at and beside Te.", "In our tests in r²SCAN, gradients of under 10²¹ V/m² differed between the two codes by 0.09 × 10²¹ or more at one site in ten.", "The number of sites follows from the structure, which the repeat holds, so it isn't checked."]}], "notes_on_the_results": {"notes": ["At Ba, Ca, Te1 and Te2, a coarser mesh of k-points may change the gradient by up to a quarter, or by 0.04 × 10²¹ V/m² where it is small.", "Where the asymmetry is near 1, Vzz's sign and axis say little."]}, "run_times": {"this_property": ["Our DFT code, r²SCAN+rVV10 single point with electric field gradients, 2 runs (8 atoms): 23 s (686 k-points) and 43 s (1,400 k-points) on 16 vCPUs (AMD EPYC)."]}}